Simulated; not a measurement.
{"formula": "RbAgTiCl6", "space_group": "P312", "property": "spin–orbit splittings at the band edges", "method": {"name": "r²SCAN with spin–orbit coupling", "program": "dft", "known_error": "In our tests on 11 semiconductors with no atom heavier than tellurium, r²SCAN's split-off energies were typically 5% under the measured ones (in Carrier and Wei, arXiv:cond-mat/0403409), while its gaps are usually too narrow, and its spin splittings have had only one test against measurement (Sakano et al., arXiv:1205.3005)."}, "notes": ["The bands, and so the gap, were made self-consistent with spin–orbit coupling, with no atom moved.", "Coordinates of k are in the reciprocal axes of the conventional cell.", "The remaining notes are on the crystal's structure and ground state.", "r²SCAN+rVV10 puts Cu's and Ag's filled d levels too high, so such a compound's gap is typically 1 to 2 eV too narrow, and can close."], "caution": "Some of these results are doubtful; see the notes after them.", "values": {"r²SCAN_gap_without_the_coupling_eV": 1.36, "r²SCAN_gap_with_the_coupling_eV": 1.32, "valence_top_at": "near k = (0, 0, 0.35)", "conduction_bottom_at": "Γ", "valence_spin_splitting_meV": 31, "valence_spin_splitting_coefficient_α_eV_Å": 0.13, "conduction_spin_splitting_meV": 0, "conduction_spin_splitting_coefficient_α_eV_Å": "under 0.05"}, "structure": {"cell": {"a": 6.76, "c": 6.693}, "sites": [["Rb", "1a", 0, 0, 0], ["Ag", "1d", "1/3", "2/3", 0.5], ["Ti", "1f", "2/3", "1/3", 0.5], ["Cl", "6l", 0.3953, 0.0405, 0.7053]], "relaxed_in": "r²SCAN+rVV10", "starting_structure": "a calculated one from the Alexandria database"}, "ground_state": {"method": "r²SCAN+rVV10", "program": "dft", "energy_above_hull_meV_per_atom": 68, "magnetic_order": "none"}, "notes_on_the_results": {"notes": ["r²SCAN's gap with the coupling, 1.32 eV, is well under HSE06's with spin–orbit coupling, 2.46, which can make the spin splittings many times too large.", "Without the coupling, the conduction edge at Γ has three levels within 211 meV. With it, the second pair of levels there lies 204 meV higher than the first, and the third 222 meV higher. The closest fit to one threefold level has a split-off energy of 29 meV. That doesn't count as a value, since unrelated levels can fit so small an energy by chance.", "Without the coupling, the valence edge isn't a threefold level that lies clear of the other bands, so it gets no split-off energy.", "Spins at the valence edge: the band's two branches lie 31 meV apart. The edge lies 0.137 Å⁻¹ from A, where time reversal makes them meet, and 10 meV higher than the band there. Near A they part by 2αk, with a linear coefficient α of 0.13 eV Å along [0 0 1] and next to nothing across it. The spins keep mostly to one axis, along [0 0 1]. Their component along it makes up 100% of their squared length, with each direction of k weighted by its splitting squared. Rashba's pattern makes up 0% of the spins' squared length, with the same weights.", "Spins at the conduction edge: the band's two branches lie within 1 meV of each other. Near Γ they have no splitting that is linear in k, or one with a coefficient under 0.05 eV Å. The fit gives about 0.024, which is too small to be resolved here.", "The remaining notes are on the crystal's structure and ground state.", "The crystal's relaxation began in space group C2 with 9 atoms in the primitive cell, and ended within 0.03 Å of the higher symmetry of space group P312."]}, "run_times": {"this_property": ["r²SCAN single point, 2 runs (9 atoms): 17 s (32 k-points) and 41 s (144 k-points) on 4 vCPUs (Intel Xeon).", "r²SCAN single point with band energies, 3 runs (9 atoms, 32 k-points): from 14 s (bands at 11 k-points) to 35 s (bands at 79 k-points) on 4 vCPUs (Intel Xeon), summing to 73 s.", "r²SCAN+SOC single point with band energies (9 atoms, 32 k-points, with a search for the band edges over many further k-points): 46 s on 16 vCPUs (Intel Xeon).", "Together these used 21 vCPU-minutes."]}}